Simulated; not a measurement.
{"series": "Co(tmeda)Cl2* + SiI3* → Co(tmeda)Cl* + SiClI3* (tmeda is tetramethylethylenediamine, C6H16N2), on the clean faces of conductors", "what_changes": "the face", "about": "These values are gathered from the members' own records, and the series may have further members that aren't given here. A pair of members is compared in the methods that have both. The methods disagree on it if two put it in opposite orders, each by more than any stated margin, and it's otherwise too close to tell if one is within that margin. Signs are counted likewise. A percentage is null where the mean size is within the margin. Agreement between methods doesn't show that they're right.", "quantities": [{"quantity": "the reaction's energy, in eV", "methods_and_checks": ["Plane-wave PAW DFT. rev-vdW-DF2 made the structures and vibrations, from starts that learned potentials proposed, and r²SCAN+rVV10, optB88-vdW and RPBE are single points on those structures. optB88-vdW is close kin to rev-vdW-DF2, so their agreement shows little, and RPBE has no dispersion, so it binds large fragments too weakly. A star marks what is adsorbed. Each fragment is alone in its cell on a clean face, where a film that grows is crowded and rough. Energies are electronic, with no zero-point energy unless they say so. Against 9 binding energies of H, O and small molecules on Ru, Rh and Ir, derived from measurements, the mean absolute error was 0.33 eV (29% of the mean size) in rev-vdW-DF2, 0.49 (43%) in r²SCAN+rVV10, 0.33 (29%) in optB88-vdW and 0.29 (25%) in RPBE. In rev-vdW-DF2, all of them were too strong. RPBE's error is mostly that of NH₃ and two alkanes, which it binds too weakly or not at all. In rev-vdW-DF2, 7 differences between them of over 0.2 eV (0.61 on average) were 25% off, and 100% had the right sign. So rev-vdW-DF2 missed our pass mark (0.2 eV and 25%, with differences under 50% off and 85% right in sign). Trends between faces are barely tested. No measured case had a halogen, a precursor or a large ligand, or was on Mo or a compound. In all 26 whole reactions that were checked against tabulated enthalpies (of metal halides, carbonyls and RuO₄), all four methods put the way from the gaseous precursor to the film too far uphill, by a mean 1.6 to 1.9 eV a molecule (47% to 57% of the mean size). Their spread doesn't show this error, and how it's shared among the steps is unknown."], "members": [{"member": "CoSi(100)", "note": "Co(tmeda)Cl2* has a moment, but r²SCAN+rVV10 would make the whole slab a magnet. So that method ran without spin, and its energy includes rev-vdW-DF2's change with spin, of -0.00 eV. ", "rev-vdW-DF2": 0.41, "r²SCAN+rVV10": 0.45, "optB88-vdW": 0.4, "RPBE": 0.4}, {"member": "CoSi₂(110)", "note": "SiClI3* is taken as it lands from the gas, with no full bond from its Si to the slab. A form with one may be much lower, and may be the one in which it lands on another face.", "rev-vdW-DF2": 0.47, "r²SCAN+rVV10": 0.55, "optB88-vdW": 0.45, "RPBE": 0.11}, {"member": "CoSi₂(111)", "note": "SiClI3* is taken as it lands from the gas, with no full bond from its Si to the slab. A form with one may be much lower, and may be the one in which it lands on another face.", "rev-vdW-DF2": 0.44, "r²SCAN+rVV10": 1.14, "optB88-vdW": 0.43, "RPBE": 0.21}], "agreement": {"margin": 0.05, "all methods but RPBE": {"on_each_member's_sign": {"agree": 3, "disagree": 0}, "on_each_pair's_order": {"agree": 0, "disagree": 0, "too_close_to_tell": 3}}, "all methods": {"on_each_member's_sign": {"agree": 3, "disagree": 0}, "on_each_pair's_order": {"agree": 0, "disagree": 2, "too_close_to_tell": 1}}, "r²SCAN+rVV10 against rev-vdW-DF2": {"on_each_member's_sign": {"agree": 3, "disagree": 0}, "on_each_pair's_order": {"agree": 1, "disagree": 0, "too_close_to_tell": 2}, "mean_difference": 0.273, "mean_absolute_difference_as_percent_of_the_mean_size": 62.1, "mean_absolute_difference_in_changes_between_members_as_percent_of_their_mean_size": null}, "optB88-vdW against rev-vdW-DF2": {"on_each_member's_sign": {"agree": 3, "disagree": 0}, "on_each_pair's_order": {"agree": 0, "disagree": 0, "too_close_to_tell": 3}, "mean_difference": -0.0133, "mean_absolute_difference_as_percent_of_the_mean_size": 3.0, "mean_absolute_difference_in_changes_between_members_as_percent_of_their_mean_size": null}, "RPBE against rev-vdW-DF2": {"on_each_member's_sign": {"agree": 3, "disagree": 0}, "on_each_pair's_order": {"agree": 0, "disagree": 1, "too_close_to_tell": 2}, "mean_difference": -0.2, "mean_absolute_difference_as_percent_of_the_mean_size": 45.5, "mean_absolute_difference_in_changes_between_members_as_percent_of_their_mean_size": null}}}, {"quantity": "the barrier, as the rise from the reactants to the highest of them, the top and the products, in eV", "methods_and_checks": ["Plane-wave PAW DFT. rev-vdW-DF2 made the structures and vibrations, from starts that learned potentials proposed, and r²SCAN+rVV10, optB88-vdW and RPBE are single points on those structures. optB88-vdW is close kin to rev-vdW-DF2, so their agreement shows little, and RPBE has no dispersion, so it binds large fragments too weakly. A star marks what is adsorbed. Each fragment is alone in its cell on a clean face, where a film that grows is crowded and rough. Energies are electronic, with no zero-point energy unless they say so. Against 15 barriers of small molecules on Ru, Rh, Ir and NiAl, derived from measurements (three are those of functionals that match molecular beams, one of them RPBE), the mean absolute error was 0.41 eV (46% of the mean size) in rev-vdW-DF2, 0.50 (55%) in r²SCAN+rVV10, 0.35 (39%) in optB88-vdW and 0.16 (18%) in RPBE. On average rev-vdW-DF2 put the 7 from the gas 0.56 eV (77%) too low, the 5 splittings on the surface 0.29 eV (31%) too low and the 3 recombinations 0.28 eV (22%) too high. In rev-vdW-DF2, 29 differences between them of over 0.2 eV (0.87 on average) were 58% off, and 86% had the right sign. So rev-vdW-DF2 missed our pass mark (0.2 eV and 25%, with differences under 50% off and 85% right in sign). RPBE met it. Trends between faces are barely tested. No measured case had a halogen, a precursor or a large ligand, or was on Mo or a silicide. In all 26 whole reactions that were checked against tabulated enthalpies (of metal halides, carbonyls and RuO₄), all four methods put the way from the gaseous precursor to the film too far uphill, by a mean 1.6 to 1.9 eV a molecule (47% to 57% of the mean size). Their spread doesn't show this error, and how it's shared among the steps is unknown."], "members": [{"member": "CoSi(100)", "note": "Co(tmeda)Cl2* has a moment, but r²SCAN+rVV10 would make the whole slab a magnet. So that method ran without spin, and its energy includes rev-vdW-DF2's change with spin, of -0.00 eV. The top has a moment, but r²SCAN+rVV10 would make the whole slab a magnet. So that method ran without spin, and its energy includes rev-vdW-DF2's change with spin, of -0.01 eV. ", "rev-vdW-DF2": 1.69, "r²SCAN+rVV10": 1.83, "optB88-vdW": 1.57, "RPBE": 1.36}, {"member": "CoSi₂(110)", "note": "On the lowest proposed path DFT couldn't converge this step's saddle, so the barrier is only an estimate, which may be too high or too low. SiClI3* is taken as it lands from the gas, with no full bond from its Si to the slab. A form with one may be much lower, and may be the one in which it lands on another face. ", "rev-vdW-DF2": 0.8, "r²SCAN+rVV10": 0.55, "optB88-vdW": 0.67, "RPBE": 0.82}, {"member": "CoSi₂(111)", "note": "On the lowest proposed path DFT couldn't converge this step's saddle, so the barrier is only an estimate, which may be too high or too low. SiClI3* is taken as it lands from the gas, with no full bond from its Si to the slab. A form with one may be much lower, and may be the one in which it lands on another face.", "rev-vdW-DF2": 0.44, "r²SCAN+rVV10": 1.14, "optB88-vdW": 0.43, "RPBE": 0.51}], "agreement": {"margin": 0.05, "all methods but RPBE": {"on_each_member's_sign": {"agree": 3, "disagree": 0}, "on_each_pair's_order": {"agree": 2, "disagree": 1}}, "all methods": {"on_each_member's_sign": {"agree": 3, "disagree": 0}, "on_each_pair's_order": {"agree": 2, "disagree": 1}}, "r²SCAN+rVV10 against rev-vdW-DF2": {"on_each_member's_sign": {"agree": 3, "disagree": 0}, "on_each_pair's_order": {"agree": 2, "disagree": 1}, "mean_difference": 0.197, "mean_absolute_difference_as_percent_of_the_mean_size": 37.2, "mean_absolute_difference_in_changes_between_members_as_percent_of_their_mean_size": 76.0}, "optB88-vdW against rev-vdW-DF2": {"on_each_member's_sign": {"agree": 3, "disagree": 0}, "on_each_pair's_order": {"agree": 3, "disagree": 0}, "mean_difference": -0.0867, "mean_absolute_difference_as_percent_of_the_mean_size": 8.9, "mean_absolute_difference_in_changes_between_members_as_percent_of_their_mean_size": 9.6}, "RPBE against rev-vdW-DF2": {"on_each_member's_sign": {"agree": 3, "disagree": 0}, "on_each_pair's_order": {"agree": 3, "disagree": 0}, "mean_difference": -0.08, "mean_absolute_difference_as_percent_of_the_mean_size": 14.3, "mean_absolute_difference_in_changes_between_members_as_percent_of_their_mean_size": 32.0}}}]}